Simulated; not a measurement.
{"formula": "MgCo3MnO8", "space_group": "C2", "property": "refractive index and optical absorption", "method": {"name": "r²SCAN+U by independent particles, moved to HSE06's gap, without excitons, local fields, phonons or spin–orbit coupling", "program": "dft", "known_error": "We have no test on magnets, and in our tests on 54 other crystals with direct gaps over 1.2 eV, it missed the refractive index measured below the gap by 3% on average."}, "notes": ["In a magnet one shift for all transitions is crude, and those within an ion's own shell, which colour many such crystals, are missing.", "The onsets share the error of HSE06's gap. In our tests on 44 magnetic insulators of 3d metals, HSE06 missed the measured gap, mostly an edge of absorption, by 0.7 eV on average, and was usually too wide.", "The remaining notes are on the crystal's structure and ground state.", "In our tests on oxides, the gap in r²SCAN with a U missed measured ones by 0.5 eV on average, and was about as often too wide as too narrow.", "r²SCAN+U can choose the wrong magnetic order, or give one to a crystal that really has none."], "values": {"refractive_index_at_long_wavelengths": 2.41, "electronic_permittivity": 5.8, "refractive_index_at_589_nm": 2.61, "refractive_index_at_589_nm_by_polarisation": {"perpendicular to the ab plane": 2.26, "at 5° from b": 2.73, "at 5° from a": 2.8}, "birefringence_at_long_wavelengths": 0.417, "birefringence_at_589_nm": 0.535, "abbe_number": null, "onset_of_direct_absorption_at_1_per_μm_eV": 2.59, "onset_above_band_gap_eV": 0.12, "onset_of_direct_absorption_at_10_per_μm_eV": 2.96, "direct_absorption_at_589_nm_per_μm": 0, "efficiency_of_an_ideal_solar_cell_0.5_μm_thick_by_direct_absorption_percent": 11.0}, "structure": {"cell": {"a": 9.68, "b": 5.608, "c": 6.811, "beta": 134.11}, "sites": [["Mg", "2a", 0, 0, 0], ["Co", "2b", 0, 0.7515, 0.5], ["Co", "4c", 0.2395, 0.496, 0.4756], ["Mn", "2b", 0, 0.2427, 0.5], ["O", "4c", 0.0661, 0.2331, 0.2936], ["O", "4c", 0.0677, 0.7589, 0.2967], ["O", "4c", 0.1788, 0.9928, 0.7047], ["O", "4c", 0.1841, 0.4975, 0.6942]], "relaxed_in": "r²SCAN+U (U = 2.3 eV on Co and 1.7 eV on Mn)", "starting_structure": "a calculated one from the Materials Project"}, "ground_state": {"method": "r²SCAN+U", "program": "dft", "energy_above_hull_meV_per_atom": 79, "magnetic_order": "antiferromagnetic"}, "notes_on_the_results": {"notes": ["Every transition is moved up by 1.11 eV, which makes the least direct gap 2.47 eV, as in HSE06. That is also its band gap.", "The transition across r²SCAN+U's least direct gap is weak: its Kane energy 2|p|²/m is 0.06 eV, as a mean over polarisations. The first transition at that point whose mean Kane energy is 1 eV or more lies 2.52 eV higher.", "Some polarisation reaches 1 per μm at 2.49 eV, and at 2.81 eV all of them do, a spread of 0.32 eV. The first polarisation lies at 12° from c and the last at 39° from b, 84° apart.", "Up to 9 eV, the mean ε₂, smoothed by 0.1 eV, has peaks of 3.2 at 3.3 eV and 8.2 at 6.1 eV.", "The mean index rises by 0.2508 from 656 to 486 nm, for an Abbe number of 6.4, which doesn't count, since the crystal absorbs at or near those wavelengths.", "Sunlight (AM1.5G) offers 6.6 mA/cm² above the band gap of 2.47 eV, of which a film 500 nm thick on a mirror, with no reflection at its front, absorbs 5.5. With only the radiative loss of a perfect absorber with that gap, a film's efficiency would be 11.0%.", "The remaining notes are on the crystal's structure and ground state.", "Another structure of this formula, one from the Materials Project in space group Cm, lies 11 meV per atom below the crystal."]}, "run_times": {"this_property": ["HSE06 single point with band energies (26 atoms, 32 k-points, bands at 4 k-points, spin-polarised): 2.5 min on 16 vCPUs (AMD EPYC).", "r²SCAN+U single point with independent-particle optics (26 atoms, 160 k-points, 80-point k-mesh for the optics, 229 bands, k·p interpolation between the k-points, spin-polarised): 3.5 min on 16 vCPUs (AMD EPYC).", "r²SCAN+U single point with independent-particle optics (26 atoms, 160 k-points, 1 k-point for the optics, 72 empty bands, spin-polarised): 7.3 min on 16 vCPUs (AMD EPYC).", "Together these used 3.5 vCPU-hours."]}}